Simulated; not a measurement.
{"formula": "Ca2Fe3O8", "space_group": "P-1", "property": "orbital make-up of the electronic states", "method": {"name": "r²SCAN+U (U = 2.5 eV on Fe), with Löwdin's projections of the states", "program": "our DFT code", "known_error": "In our tests on eleven compounds of Cr to Ni, VASP's U, which acts on other orbitals than our DFT code's, gave the d states 1 to 9 points more of the valence edge, in one made the lowest empty state another band's, and moved the d states' centre up by up to 0.4 eV and the anion's p down by up to 0.6 in the five where those were compared, while another choice of orbitals often changes a share by 10 to 60% of itself."}, "notes": ["Our DFT code projects the states on free atoms' orbitals, made orthogonal by Löwdin's method, and our own script averages over energy, so counts and shares are approximate.", "A shell's centre is the mean energy of the middle 80% of its filled states, over all its element's atoms, and its marks are the means around their 10% and 90% points. Its count includes its share of the bonds, so a formally empty shell has one too.", "What a shell has below the lowest energy that is counted, as in the 2s bands of N, O and F, is left out, so its count can be short.", "Energies are from the valence-band top, and states are counted down to −12 eV. A shell may have gaps between its marks, so its centre is a mean and needn't be a level. Weight in a distant band can pull a mark far out, and the centre too.", "The U lowers the filled states of the shell that it acts on and raises the empty ones, so these figures depend on its size.", "The shares of the highest filled and the lowest empty state are means over any states that are degenerate with them. Those within 0.3 eV can differ, since a flatter band nearby can outweigh that state.", "The rest of the states lies in shells that aren't named, such as most elements' outer s, or in no orbital, as between the atoms. Most metals' empty p shells aren't projected on, so their neighbours' counts and shares take in part of that weight.", "The empty d shell of Ca is projected on for the shares, and not for the counts.", "The d shell of Ca is wide enough to take in part of the neighbours' states, so its weight in the filled states can be too high.", "The remaining notes are on the crystal's structure and ground state.", "In our tests on oxides, the gap in r²SCAN with a U missed measured ones by 0.5 eV on average, and was about as often too wide as too narrow.", "r²SCAN+U can choose the wrong magnetic order, or give one to a crystal that really has none."], "caution": "The crystal's structure or ground state is in some doubt; see the notes after the results.", "values": {"filled_shells": {"Fe 3d": {"electrons_per_atom": 5.6, "centre_eV": -5.48, "lower_mark_eV": -6.9, "upper_mark_eV": -1.9}, "O 2p": {"electrons_per_atom": 5.0, "centre_eV": -2.63, "lower_mark_eV": -5.3, "upper_mark_eV": -0.8}}, "shares_within_0.3_eV_of_the_valence_band_top_percent": {"O 2p": 77, "Fe 3d": 19, "Ca 3d": 2, "the rest": 3}, "shares_within_0.3_eV_of_the_conduction_band_bottom_percent": {"O 2p": 60, "Fe 3d": 32, "Ca 3d": 3, "the rest": 5}, "shares_of_the_highest_filled_state_percent": {"O 2p": 78, "Fe 3d": 18, "Ca 3d": 1, "the rest": 2}, "shares_of_the_lowest_empty_state_percent": {"O 2p": 57, "Fe 3d": 32, "Ca 3d": 5, "the rest": 6}}, "structure": {"cell": {"a": 4.946, "b": 6.237, "c": 6.28, "alpha": 118.71, "beta": 107.32, "gamma": 93.69}, "sites": [["Ca", "2i", 0.1603, 0.7292, 0.4462], ["Fe", "1a", 0, 0, 0], ["Fe", "2i", 0.4898, 0.288, 0.0242], ["O", "2i", 0.0971, 0.1014, 0.7905], ["O", "2i", 0.1312, 0.6707, 0.7983], ["O", "2i", 0.3872, 0.1674, 0.2171], ["O", "2i", 0.4591, 0.6433, 0.211]], "relaxed_in": "r²SCAN+U (U = 2.5 eV on Fe)", "starting_structure": "a calculated one from the Materials Project"}, "ground_state": {"method": "r²SCAN+U", "program": "our DFT code", "energy_above_hull_meV_per_atom": 40, "magnetic_order": "antiferromagnetic"}, "notes_on_the_results": {"notes": ["The remaining notes are on the crystal's structure and ground state.", "The electrons with a U may settle in several states, and this is the lowest that a search found in this cell."]}, "run_times": {"this_property": ["Our DFT code, r²SCAN+U single point with density of states, 2 runs (26 atoms, 90 k-points, 720-point k-mesh for the density of states, spin-polarised): 2.2 to 2.4 min each on 16 vCPUs (AMD EPYC).", "Of these, the runs added for the analysis of the shells (methods run: r²SCAN+U) used 35 vCPU-minutes.", "Of these, the runs added for the analysis of the band edges (methods run: r²SCAN+U) used 38 vCPU-minutes.", "A calculation may also rest on runs that weren't added for it."]}}